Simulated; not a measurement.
{"fragment": "NH2N", "formula": "H2N2", "face": "Ru(0001)", "about": "Part of a network of reactions for the thermal atomic layer deposition of Ru on itself. The slab was cut from the crystal at rev-vdW-DF2's lattice (a = 2.711, c = 4.276 Å), and is 6.4 Å thick, with its lowest 50% of atoms held. In rev-vdW-DF2's tests of this slab with Cl, CO and an adatom, a finer k-mesh than the energies' moved an energy of adsorption by up to 0.01 eV (0.5%), a wider cell (where the site was the same) by 0.01 eV (0.6%), and more held layers by 0.07 eV (3.3%), where the percentages are of those energies' mean size.", "method": "Plane-wave PAW DFT. rev-vdW-DF2 made the structures and vibrations, from starts that learned potentials proposed, and r²SCAN+rVV10, optB88-vdW and RPBE are single points on those structures. optB88-vdW is close kin to rev-vdW-DF2, so their agreement shows little, and RPBE has no dispersion, so it binds large fragments too weakly. A star marks what is adsorbed. Each fragment is alone in its cell on a clean face, where a film that grows is crowded and rough. Energies are electronic, with no zero-point energy unless they say so. The slab is Ru64, with its lowest 32 atoms held, in a cell of 1.02 nm² by 22.5 Å, with a dipole correction. Its k-mesh is 2×2 shifted for structures and 3×3 shifted for energies, which are extrapolated from a Gaussian smearing of 0.2 eV. Each energy had a search for lower electronic states. rev-vdW-DF2's also tested for a magnet, and the other methods have spin only where it found one. Free molecules and solids were relaxed in rev-vdW-DF2 too, in cells and meshes of their own, and each method has one cutoff for them and the slab. Atoms count as bonded within 1.22 times the sum of their covalent radii plus 0.1 Å, and hollows of different stacking aren't told apart. Wavenumbers are with the slab held still, so by the reduced mass the stretch of a bond to one of its atoms is too low, by up to about half where that atom is much the lighter.", "search": "The learned potential PET-MAD relaxed 40 starts, which were made by docking it at random sites. It then tried 16 changes to the lowest. Another learned potential relaxed 96 more starts. DFT relaxed 3 of the proposed structures.", "known_errors": ["Against 9 binding energies of H, O and small molecules on Ru, Rh and Ir, derived from measurements, the mean absolute error was 0.33 eV (29% of the mean size) in rev-vdW-DF2, 0.49 (43%) in r²SCAN+rVV10, 0.33 (29%) in optB88-vdW and 0.29 (25%) in RPBE. In rev-vdW-DF2, all of them were too strong. RPBE's error is mostly that of NH₃ and two alkanes, which it binds too weakly or not at all. In rev-vdW-DF2, 7 differences between them of over 0.2 eV (0.61 on average) were 25% off, and 100% had the right sign. So rev-vdW-DF2 missed our pass mark (0.2 eV and 25%, with differences under 50% off and 85% right in sign). Trends between faces are barely tested. No measured case had a halogen, a precursor or a large ligand, or was on Mo or a compound.", "A random 75 early fragments were searched again, about three times as hard and from another seed. In rev-vdW-DF2 that found a state over 0.1 eV lower (3% of a mean formation energy) in 6 of them, by at most 0.8 eV. The larger ones among them had had about 50 to 65 starts on PET-MAD, where later ones have 112."], "formation_energy_eV": {"reaction": "2 NH3(g) → NH2N* + 2 H2(g)", "rev-vdW-DF2": 0.47, "r²SCAN+rVV10": 0.51, "optB88-vdW": 0.51, "RPBE": 1.43, "range": "0.96 eV, 132% of their mean size (0.04 eV without RPBE)", "signs": "agree"}, "in_rev-vdW-DF2": {"bonded": "N to 3 Ru; N to 1 Ru", "bonds_to_the_slab_Å": {"N1–Ru(s)": [2.0, 2.0, 2.06], "N2–Ru(s)": [2.2]}, "own_bonds_Å": {"N1–N2": 1.41, "N2–H3": 1.03, "N2–H4": 1.03}, "bader_charge_e": -0.51, "bader_charges_e": {"N1": -0.66, "N2": -0.67, "H3": 0.41, "H4": 0.41}, "work_function_eV": {"clean": 5.3, "with_it": 4.46}, "d_band_centre_of_the_bonded_atoms_when_clean_eV": -1.46, "largest_move_of_a_slab_atom_Å": 0.13, "wavenumbers_cm-1": "179 217 297 406 492 581 792 1028 1165 1535 3296 3420", "poses_and_their_eV_above_it_on_the_structures_mesh": [["N to 3 Ru; N to 1 Ru", 0.0], ["N to 3 Ru", 0.02], ["N to 3 Ru; N to 1 Ru", 0.28]], "structure_Å": "N1 0.00 0.00 1.23; N2 0.90 -0.52 2.17; H3 1.38 0.20 2.72; H4 0.51 -1.29 2.72; Ru(s) -1.38 -0.88 0.07; Ru(s) 1.48 -0.86 0.08; Ru(s) 0.07 1.63 0.07"}, "run_times": ["a search for a fragment's poses with the learned potential PET-MAD (68 atoms): 97 s on 16 vCPUs (AMD EPYC).", "relaxations with a learned potential, and not DFT (68 atoms): 11 s on one shared H100.", "rev-vdW-DF2 relaxation of a slab, 4 runs (64 to 68 atoms): 29 to 75 s each on 16 vCPUs (AMD EPYC).", "rev-vdW-DF2 single point on a slab, with a search for lower electronic states, 4 runs (64 to 68 atoms): 16 to 338 s each on 16 vCPUs (AMD EPYC).", "r²SCAN+rVV10 single point on a slab, with a search for lower electronic states, 2 runs (64 to 68 atoms): 130 to 155 s each on 16 vCPUs (AMD EPYC).", "optB88-vdW single point on a slab, with a search for lower electronic states, 2 runs (64 to 68 atoms): 32 to 50 s each on 16 vCPUs (AMD EPYC).", "RPBE single point on a slab, with a search for lower electronic states, 2 runs (64 to 68 atoms): 24 to 53 s each on 16 vCPUs (AMD EPYC).", "rev-vdW-DF2 force constants of an adsorbate by finite differences in the DFT code (68 atoms): 355 s on 16 vCPUs (AMD EPYC)."]}